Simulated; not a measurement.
{"reaction": "InH2(OH) → InH2 + OH", "what": "Loss of OH from dihydrido(hydroxo)indium as a radical, in the gas", "ligands": {"OH": "hydroxo"}, "about": "Each species is calculated as one uncharged molecule in vacuum, in its lowest form found, whatever its form in a real solid, liquid or vapour. Molecules are chosen to fill series, and some have never been made.", "series": ["Loss of OH from MH2(OH) as a radical, in the gas", "Loss of X from InH2X as a radical, in the gas", "Loss of OH from In(OH)Z2 as a radical, in the gas"], "method": {"program": "The DFT code, in Gaussian basis sets, with all electrons and scalar relativity (X2C).", "structures": "Shapes, conformers and spins were searched with the learned potential OrbMol-v2. The lowest few of each spin were then relaxed in PBE0-D3(BJ), which also gave the harmonic vibrations. That used x2c-TZVPPall on C and H, and the energies' basis on other atoms.", "energies": "Single points on those structures, each with a search for lower electronic states, in x2c-TZVPPall (quadruple zeta from K on) with added diffuse functions, and with no counterpoise correction. Open shells are unrestricted, and so is a singlet where that lowers it. Each species has the spin that is lowest in ωB97M-V, which is the main method. ωB97M(2) is a double hybrid.", "CCSD(T)": "On restricted Hartree–Fock orbitals, in x2c-TZVPPall, plus MP2's change on going to x2c-QZVPPall with added diffuse functions. Hf to Hg instead have cc-pwCVTZ-PP and cc-pwCVQZ-PP, with core potentials. The valence is correlated, with any shells just under it, and the rest is frozen. It isn't extrapolated to a complete basis.", "thermal_terms": "An ideal gas at 1 bar, of rigid rotors with PBE0-D3(BJ)'s unscaled harmonic vibrations. The entropy of modes under about 100 cm⁻¹ is damped by Grimme's formula. Only one conformer counts, so entropies and free energies of floppy molecules are rough. All the methods share these terms, and the spin–orbit shift.", "charges_and_bond_orders": "Intrinsic charges and spin populations come from the DFT code's own form of intrinsic atomic orbitals, and bond orders are Wiberg–Mayer indices in similar orbitals.", "spin_orbit_coupling": "Its shift is that of self-consistent two-component PBE0, in a triple-zeta basis with spin–orbit core potentials on heavy atoms. A light degenerate radical has its first-order lowering instead, and a free F, Cl or Br atom has its hydride's shift plus that lowering (an atom's from the DFT code's built-in PBE atom)."}, "check_against_measurements": "This reaction counts as unchecked, as the check had too few cases like it. On 36 measured main-group bond enthalpies (nearly all to H, halogens or alkyls, and none of them to Ga or In), ωB97M-V is off by a mean of 10 kJ/mol (3.1%), and passes the marks that were set beforehand.", "check_of_the_search": "Of 139 random reactions that were searched again, with 2.5 times the effort and other random starts, 0 of 263 species and 2 of 32 saddles came out over 4 kJ/mol lower. The largest fall in a barrier was 41 kJ/mol (13%). The reaction enthalpies moved by a mean of 0.1 kJ/mol (0.04%). That leaves out 1 whose repeat hadn't ended.", "products_less_reactants": {"enthalpy_at_298_K_kJ_per_mol": {"ωB97M-V": 387.4, "PBE0-D3(BJ)": 373.2, "r²SCAN-D4": 375.6, "ωB97M(2)": 393.1, "CCSD(T)": 389.2}, "agreement": "The 5 values agree on its sign. They span 20 kJ/mol, or 5% of ωB97M-V's.", "its_parts_kJ_per_mol": {"ωB97M-V electronic energy": 401.5, "spin–orbit shift": -1.2, "PBE0-D3(BJ) zero-point energy": -19.2, "heating to 298 K": 6.4}, "PBE0-D3(BJ)_entropy_at_298_K_J_per_mol_K": 142, "ωB97M-V_Gibbs_energy_at_1_bar_kJ_per_mol": {"298 K": 345, "500 K": 316, "700 K": 288}, "D3(BJ)_dispersion's_part_of_PBE0's_value_kJ_per_mol": 2.2}, "the_broken_bond_in_PBE0-D3(BJ)": {"ligand": "OH", "distances_Å": {"In–O": 1.994}, "bond_order": 0.83, "relaxed_force_constant_N_per_m": 290, "ligand's_intrinsic_charge_e": -0.5, "ligand's_Bader_charge_e": -0.65, "electronic_energy_to_part_the_unrelaxed_fragments_kJ_per_mol": 393, "their_relaxation_afterwards_kJ_per_mol": {"the rest": -7, "the ligand": 0}}, "ceilings_on_the_rate": {"method": "A rough ceiling, as no path was searched: the equilibrium constant, times the rate at which the two products would rejoin if every collision of hard spheres 5 Å across did so, and at most kT/h. A barrier to rejoining, a change of spin or the need to line up makes the real rate lower, perhaps by powers of ten. It's the forward rate alone, in the high-pressure limit, so a small molecule at a reactor's pressure can be far slower, and a surface far faster. The rates aren't checked against measurements, and an error of 10 kJ/mol changes one 8-fold at 300 °C. The methods share their entropies, whose error can be tenfold too, and isn't in the spread.", "200 °C": {"log10_of_the_rate_per_s": {"ωB97M-V": -25.4, "PBE0-D3(BJ)": -23.8, "r²SCAN-D4": -24.0, "ωB97M(2)": -26.0, "CCSD(T)": -25.6}, "spread_across_methods_in_powers_of_ten": 2.2, "in_ωB97M-V": {"set_by": "the products' parting", "ΔH_kJ_per_mol": 387, "log10_of_the_prefactor_of_exp(−ΔH/RT)_per_s": 17.4}}, "300 °C": {"log10_of_the_rate_per_s": {"ωB97M-V": -17.9, "PBE0-D3(BJ)": -16.6, "r²SCAN-D4": -16.9, "ωB97M(2)": -18.5, "CCSD(T)": -18.1}, "spread_across_methods_in_powers_of_ten": 1.8, "in_ωB97M-V": {"set_by": "the products' parting", "ΔH_kJ_per_mol": 387, "log10_of_the_prefactor_of_exp(−ΔH/RT)_per_s": 17.3}}, "400 °C": {"log10_of_the_rate_per_s": {"ωB97M-V": -12.7, "PBE0-D3(BJ)": -11.6, "r²SCAN-D4": -11.8, "ωB97M(2)": -13.2, "CCSD(T)": -12.9}, "spread_across_methods_in_powers_of_ten": 1.5, "in_ωB97M-V": {"set_by": "the products' parting", "ΔH_kJ_per_mol": 386, "log10_of_the_prefactor_of_exp(−ΔH/RT)_per_s": 17.3}}}, "species": [{"species": "InH2(OH)", "name": "dihydrido(hydroxo)indium", "formula": "H3InO", "spin": "singlet", "starts_relaxed": {"by the learned potential": 24, "by DFT, until clearly higher": 3}, "in_PBE0-D3(BJ)": {"bonds_to_the_centre": [{"ligand": "H", "count": 2, "distances_Å": {"In–H": 1.706}, "bond_order": 0.93, "relaxed_force_constant_N_per_m": 202, "ligand's_intrinsic_charge_e": -0.17}, {"ligand": "OH", "count": 1, "distances_Å": {"In–O": 1.994}, "bond_order": 0.83, "relaxed_force_constant_N_per_m": 290, "ligand's_intrinsic_charge_e": -0.5}], "angles_degrees": {"H–In–H": [134], "H–In–O": [111, 115]}, "centre's_charge_e": {"intrinsic": 0.86, "Bader": 1.32}, "dipole_moment_D": 1.9, "highest_filled_level_eV": -8.27, "orbital_gap_eV": 6.74, "zero_point_energy_kJ_per_mol": 65.2, "entropy_at_298_K_J_per_mol_K": 276, "strongest_harmonic_infrared_bands_[cm⁻¹,km/mol]": [[406, 94], [541, 311], [793, 81], [1835, 144], [1873, 155]], "atoms_Å": "In 0.000 0.000 0.000; H 0.230 0.297 -1.664; H 0.142 0.962 1.413; O -0.554 -1.888 0.318; H -0.696 -2.103 1.240"}}, {"species": "InH2", "name": "indium dihydride", "formula": "H2In", "spin": "doublet", "⟨S²⟩_in_ωB97M-V": 0.753, "starts_relaxed": {"by the learned potential": 8, "by DFT, until clearly higher": 3}, "in_PBE0-D3(BJ)": {"bonds_to_the_centre": [{"ligand": "H", "count": 2, "distances_Å": {"In–H": 1.758}, "bond_order": 0.94, "relaxed_force_constant_N_per_m": 160, "ligand's_intrinsic_charge_e": -0.17}], "angles_degrees": {"H–In–H": [121]}, "centre's_charge_e": {"intrinsic": 0.35, "Bader": 0.72}, "centre's_intrinsic_spin_population": 0.8, "dipole_moment_D": 0.42, "highest_filled_level_eV": -5.42, "orbital_gap_eV": 2.86, "zero_point_energy_kJ_per_mol": 23.4, "entropy_at_298_K_J_per_mol_K": 234, "strongest_harmonic_infrared_bands_[cm⁻¹,km/mol]": [[605, 144], [1625, 130], [1686, 473]], "atoms_Å": "In 0.000 0.000 0.000; H 0.752 0.451 -1.524; H 0.871 -0.969 1.181"}}, {"species": "OH", "name": "hydroxyl radical", "formula": "HO", "smiles": "[OH]", "spin": "doublet", "⟨S²⟩_in_ωB97M-V": 0.753}], "run_times": ["search over shapes, conformers and spins, with the learned potential OrbMol-v2, 3 runs (2 to 5 atoms): 9 to 19 s each on 4 vCPUs (AMD EPYC, Intel Xeon).", "PBE0-D3(BJ) relaxations and vibrations, in the DFT code, 3 runs (2 to 5 atoms): 5 to 107 s each on 4 vCPUs (AMD EPYC).", "single points in four functionals, with PBE0's charges and bond orders, in the DFT code, 3 runs (2 to 5 atoms): 8 to 52 s each on 4 vCPUs (AMD EPYC).", "PBE0 single points without and with spin–orbit coupling, in the DFT code, 3 runs (2 to 5 atoms): 4 to 10 s each on 4 vCPUs (AMD EPYC).", "CCSD(T) in a triple-zeta basis, and MP2 in a quadruple-zeta one, in the DFT code (5 atoms): 12 s on 8 vCPUs (AMD EPYC).", "CCSD(T) in a triple-zeta basis, and MP2 in a quadruple-zeta one, in the DFT code, 2 runs (2 to 3 atoms): 3 to 17 s each on 4 vCPUs (AMD EPYC).", "PBE0-D3(BJ) single points of the two unrelaxed fragments, in the DFT code (3 atoms): 6 s on 4 vCPUs (AMD EPYC)."]}